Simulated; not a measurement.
{"formula": "CaLa2YSe4", "space_group": "P2/m", "property": "orbital make-up of the electronic states", "method": {"name": "r²SCAN+rVV10, with Löwdin's projections of the states", "program": "our DFT code", "known_error": "In our tests on 61 crystals, our DFT code and VASP agreed within 0.05 eV on a centre and 1 point on a share nine times in ten, but another choice of orbitals often changes a share by 10 to 60% of itself, and typically moves a centre by 0.1 eV, or by 0.3 for an early metal's d and 0.7 for a metal's p."}, "notes": ["Our DFT code projects the states on free atoms' orbitals, made orthogonal by Löwdin's method, and our own script averages over energy, so counts and shares are approximate.", "A shell's centre is the mean energy of the middle 80% of its filled states, over all its element's atoms, and its marks are the means around their 10% and 90% points. Its count includes its share of the bonds, so a formally empty shell has one too.", "Energies are from the Fermi level, and states are counted down to −12 eV, or −17 for La 5d, Y 4d and Se 4p. A shell may have gaps between its marks, so its centre is a mean and needn't be a level. Weight in a distant band can pull a mark far out, and the centre too.", "Densities of states are of both spins, and are converged to about 5%, except beside narrow peaks and in dips. Those at the Fermi level are averaged over about 0.1 eV, so beside a steep edge they take in its tail.", "The rest of the states lies in shells that aren't named, such as most elements' outer s, or in no orbital, as between the atoms. Most metals' empty p shells aren't projected on, so their neighbours' counts and shares take in part of that weight.", "The empty d shell of Ca is projected on for the shares, and not for the counts.", "The d shells of Ca, La and Y are wide enough to take in part of the neighbours' states, so their weight in the filled states and at the Fermi level can be too high.", "The f shell of La is empty in the free atom, so its count is mixed in from other states, and its weight in the filled states and at the Fermi level depends much on the projection.", "These states are calculated without spin–orbit coupling, which would split Se 4p."], "values": {"filled_shells": {"La 5d": {"electrons_per_atom": 2.2, "centre_eV": null, "lower_mark_eV": null, "upper_mark_eV": -0.3}, "La 4f": {"electrons_per_atom": 0.2, "centre_eV": -2.51, "lower_mark_eV": -4.9, "upper_mark_eV": -0.1}, "Y 4d": {"electrons_per_atom": 2.1, "centre_eV": null, "lower_mark_eV": null, "upper_mark_eV": -0.4}, "Se 4p": {"electrons_per_atom": 4.7, "centre_eV": -4.6, "lower_mark_eV": -5.7, "upper_mark_eV": -3.8}}, "states_at_the_fermi_level_per_eV_per_atom": 0.46, "mean_states_per_eV_per_atom_in_ranges_from_the_fermi_level": {"−1.5 to 0 eV": 0.25, "−0.3 to 0 eV": 0.38, "0 to 0.3 eV": 0.53, "0 to 1.5 eV": 1.16}, "shares_at_the_fermi_level_percent": {"La 5d": 53, "Y 4d": 18, "La 4f": 10, "Se 4p": 7, "Ca 3d": 6, "the rest": 6}, "states_at_the_fermi_level_per_eV_per_atom_of_its_element": {"Ca 3d": 0.22, "La 5d": 0.98, "La 4f": 0.19, "Y 4d": 0.67, "Se 4p": 0.068}}, "structure": {"cell": {"a": 7.245, "b": 4.171, "c": 7.349, "beta": 109.07}, "sites": [["Ca", "1a", 0, 0, 0], ["La", "1f", 0, 0.5, 0.5], ["La", "1g", 0.5, 0, 0.5], ["Y", "1e", 0.5, 0.5, 0], ["Se", "2m", 0.2574, 0, 0.7684], ["Se", "2n", 0.2462, 0.5, 0.2329]], "relaxed_in": "r²SCAN+rVV10", "starting_structure": "a calculated one from the Alexandria database"}, "ground_state": {"method": "r²SCAN+rVV10", "program": "our DFT code", "energy_above_hull_meV_per_atom": 27, "magnetic_order": "none"}, "notes_on_the_results": {"notes": ["Part of La 5d lies far down, among the s bands, which pull its lower mark down to −9.8 eV, and can pull its centre too, which comes out at −3.34 eV, so neither is given as a value.", "Part of Y 4d lies far down, among the s bands, which pull its lower mark down to −10.4 eV, and can pull its centre too, which comes out at −3.78 eV, so neither is given as a value.", "Within 1.5 eV of the Fermi level the density of states, per eV and atom and averaged over about 0.1 eV, is highest (4.36) at the upper end of that range. Within 1.5 eV of the Fermi level it is lowest (0.057) at the lower end of that range."]}, "run_times": {"this_property": ["Our DFT code, r²SCAN+rVV10 single point with density of states, 2 runs (8 atoms, 225 k-points, 1,600-point k-mesh for the density of states): 32 to 37 s each on 16 vCPUs (AMD EPYC).", "Of these, the runs added for the analysis of the shells (methods run: r²SCAN+rVV10) used 9.9 vCPU-minutes.", "Of these, the runs added for the analysis of the Fermi level (methods run: r²SCAN+rVV10) used 8.5 vCPU-minutes.", "A calculation may also rest on runs that weren't added for it."]}}